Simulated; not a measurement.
{"formula": "AuSn4", "space_group": "Ccce", "property": "a calculation that gave no result", "of": {"calculation": "a search for hops in a learned potential", "settings": {"ion": "Sn", "by": "vacancy"}}, "method": {"name": "a search for hops in a learned potential, for the crystal as relaxed in r²SCAN", "program": "UPET 0.3.1, and the DFT code"}, "notes": ["The remaining notes are on the crystal's structure and ground state.", "r²SCAN puts grey tin, the reference for Sn, about 0.1 eV per atom too far below white tin, the metal (against the real difference in Mehl et al., arXiv:2010.07168). So a metal's formation energy can be about 0.1 eV too high for each Sn atom, as our fit to measured intermetallics also finds, with a wide scatter. That changes its energy above the hull only where elemental Sn is a competing phase."], "structure": {"origin_choice": 2, "cell": {"a": 6.577, "b": 11.854, "c": 6.538}, "sites": [["Au", "4a", 0, 0.25, 0.25], ["Sn", "16i", 0.1647, 0.1194, 0.5852]], "relaxed_in": "r²SCAN", "starting_structure": "a calculated one from the Materials Project"}, "ground_state": {"method": "r²SCAN", "program": "dft", "energy_above_hull_meV_per_atom": 85, "magnetic_order": "none"}, "notes_on_the_results": {"notes": ["No barrier is given for Sn by vacancies in all three directions, since the search in the learned potential failed to reach the saddle of a hop that may decide the barrier, and a second search, in PET-OMat, gave no sound path either. So DFT had no sound path to calculate. The search ran in the learned potential PET-MAD, in a supercell of 60 atoms that repeats every 11.9 Å, with the crystal's lattice held. The vacancy and its saddles were then relaxed again in a cell of 300 atoms (19.7 Å), whose energies are given. The vacancy is lowest on a single site. It is 0.17 eV higher when split, with one Sn between two empty sites that lie 3.46 Å apart (that Sn has 1 Au at 2.73 Å and 3 Sn at 2.93 to 3.07 Å). Energies are counted from the vacancy's lowest form. The vacancy's lowest hops are one from the plain vacancy to the plain vacancy, of 3.05 Å in the ab plane, with its saddle at 0.18 eV; one from the plain vacancy to the split vacancy, of 1.94 Å, at 0.19 eV; one from the plain vacancy to the split vacancy, of 1.60 Å, at 0.19 eV; one from the split vacancy to the split vacancy, in which 3 atoms move, but not in step, by 3.06, 1.60 and 1.60 Å, at 0.35 eV; one from the plain vacancy to the plain vacancy, of 3.06 Å along ⟨101⟩, at 0.36 eV. Of 40 candidate hops, 34 were followed to a saddle, and 23 of those proved to be several hops in a row. As the potential relaxes them, without DFT, the hops that it followed to a saddle cross the crystal in all three directions at 0.76 eV, which is at best an upper limit. That figure doesn't count as a value. Halfway along, and roughly relaxed by the potential in the smaller cell, one hop whose saddle wasn't reached lies at 0.80 eV. The search broke down there, so that is no result. The search was then repeated with PET-OMat as the potential. As the potential relaxes them, without DFT, the hops that it followed to a saddle cross the crystal in all three directions at 0.65 eV, which fails a check and may be far off. That figure doesn't count as a value. Every barrier, place, length and energy here, but the perfect crystal's, comes from structures that the learned potential relaxed and DFT didn't. Fixed settings of the search for hops, unless a run says otherwise: BFGS relaxes the defect's forms to 0.015 eV/Å or for 150 steps, whichever comes first. Each hop is first relaxed halfway along, in up to 5 of the roomiest ways past the atoms in between. Only hops that may bear on a barrier, and a few more, get a band, by one of those ways. Another way gets one only if its middle lies below that band's top, so a lower way can be missed. A band starts with 5 to 9 images between its ends, and has springs of 1 eV/Å² and the improved tangent. FIRE moves it to 0.3 eV/Å or for 25 steps, and then, with its top image climbing and looser limits for the others, to 0.04 eV/Å or for 80 steps. A band that passes a resting place is split there. A top image that hasn't settled is then moved on its own, by BFGS. A hop is given up if its ends relax to other places, if over 0.12 eV/Å is left on its top image, or if an atom jumps over 2.2 Å between images. In a larger cell BFGS relaxes each form and saddle to 0.01 eV/Å or for 110 steps, with a saddle kept from moving along its band. Any band still running 120 minutes into the search is stopped, and so is any relaxation at 180 minutes. In the supercell the potential has 0.20 eV for the saddle that limits its own easiest path, and on the same structures, with no atom moved, a second potential, PET-OMat, has 0.24 eV."]}, "run_times": {"this_calculation": ["The learned potential PET-MAD, relaxations and nudged elastic bands for a vacancy's hops, then single points of the smaller cell in PET-OMat (59 atoms, at least 34 paths, minima and saddles relaxed again with 299 atoms): 10 min on 16 vCPUs (Intel Xeon).", "The learned potential PET-OMat, relaxations and nudged elastic bands for a vacancy's hops, then single points of the smaller cell in PET-MAD (59 atoms, at least 9 paths, minima and saddles relaxed again with 299 atoms): 3.9 min on 16 vCPUs (AMD EPYC).", "Together these used 3.8 vCPU-hours."]}}